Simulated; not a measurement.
{"formula": "Cu2GeO3", "space_group": "Cc", "property": "Raman spectrum", "method": {"name": "harmonic modes at Γ, from force constants, Born charges and Raman tensors by perturbation theory in r²SCAN, with Placzek's formula for a powder's areas at 532 nm and 300 K, off resonance", "program": "The DFT code, with our own scripts for the modes, their symmetries and their areas", "known_error": "In our tests on 40 insulators, half of 110 measured Raman lines were met within 1.4%, and nine in ten within 7%."}, "notes": ["Strongest means of largest area. Widths aren't calculated, and a narrow line may stand taller.", "Only a few kinds of bond are examined in naming a mode's motion, so it may also stretch others.", "Polar modes are given at their transverse frequencies, with only the Raman area that is scattered within about 15 cm⁻¹ of those. Their longitudinal and oblique waves scatter at other frequencies, and are left out of the lines, the total and the shares.", "Copper's filled 3d levels lie too high in r²SCAN, which often makes the gap far too narrow, so the electrons' response may be several times too large.", "Stability away from Γ wasn't calculated.", "The remaining notes are on the crystal's structure and ground state.", "r²SCAN binds monovalent Cu in oxides too weakly against divalent Cu and the metal, by about 0.1 eV for each Cu atom in our test against measurement. So it makes Cu₂O unstable against CuO and Cu, though the real one is stable.", "r²SCAN puts Cu's and Ag's filled d levels too high, so such a compound's gap is typically 0.8 to 1.5 eV too narrow, and can close."], "caution": "Some of these results are doubtful; see the notes after them.", "values": {"lines_allowed_by_symmetry": 33, "strongest_line_cm-1": null, "strongest_line_percent_of_area": null, "strongest_line_efficiency_1e-9_per_cm_per_sr": null, "total_efficiency_1e-9_per_cm_per_sr": null, "lines": [{"frequency_cm-1": 61, "symmetry": "A″", "area_percent_of_strongest": null, "kinetic_energy_and_motion": "Cu 97%"}, {"frequency_cm-1": 66, "symmetry": "A′", "area_percent_of_strongest": null, "kinetic_energy_and_motion": "Cu 93%"}, {"frequency_cm-1": 73, "symmetry": "A′", "area_percent_of_strongest": null, "kinetic_energy_and_motion": "Cu 64%, Ge 24%"}, {"frequency_cm-1": 73, "symmetry": "A″", "area_percent_of_strongest": null, "kinetic_energy_and_motion": "Cu 79%"}, {"frequency_cm-1": 98, "symmetry": "A″", "area_percent_of_strongest": null, "kinetic_energy_and_motion": "Cu 79%"}, {"frequency_cm-1": 100, "symmetry": "A′", "area_percent_of_strongest": null, "kinetic_energy_and_motion": "Cu 76%, O 17%"}, {"frequency_cm-1": 103, "symmetry": "A″", "area_percent_of_strongest": null, "kinetic_energy_and_motion": "Cu 86%"}, {"frequency_cm-1": 105, "symmetry": "A′", "area_percent_of_strongest": null, "kinetic_energy_and_motion": "Cu 95%"}, {"frequency_cm-1": 122, "symmetry": "A″", "area_percent_of_strongest": null, "kinetic_energy_and_motion": "Cu 71%, Ge 17%"}, {"frequency_cm-1": 136, "symmetry": "A′", "area_percent_of_strongest": null, "kinetic_energy_and_motion": "Ge 39%, Cu 34%, O 27%"}, {"frequency_cm-1": 147, "symmetry": "A″", "area_percent_of_strongest": null, "kinetic_energy_and_motion": "Ge 36%, Cu 35%, O 29%"}, {"frequency_cm-1": 160, "symmetry": "A′", "area_percent_of_strongest": null, "kinetic_energy_and_motion": "Cu 54%, Ge 23%, O 22%"}, {"frequency_cm-1": 185, "symmetry": "A″", "area_percent_of_strongest": null, "kinetic_energy_and_motion": "O 37%, Cu 37%, Ge 26%"}, {"frequency_cm-1": 187, "symmetry": "A′", "area_percent_of_strongest": null, "kinetic_energy_and_motion": "O 91%"}, {"frequency_cm-1": 244, "symmetry": "A″", "area_percent_of_strongest": null, "kinetic_energy_and_motion": "O 72%, Ge 23%"}, {"frequency_cm-1": 256, "symmetry": "A′", "area_percent_of_strongest": null, "kinetic_energy_and_motion": "Ge 53%, Cu 26%, O 22%"}, {"frequency_cm-1": 286, "symmetry": "A″", "area_percent_of_strongest": null, "kinetic_energy_and_motion": "O 89%"}, {"frequency_cm-1": 302, "symmetry": "A′", "area_percent_of_strongest": null, "kinetic_energy_and_motion": "O 80%"}, {"frequency_cm-1": 303, "symmetry": "A″", "area_percent_of_strongest": null, "kinetic_energy_and_motion": "Ge 62%, O 20%, Cu 18%"}, {"frequency_cm-1": 310, "symmetry": "A′", "area_percent_of_strongest": null, "kinetic_energy_and_motion": "O 83%"}, {"frequency_cm-1": 328, "symmetry": "A″", "area_percent_of_strongest": null, "kinetic_energy_and_motion": "O 72%, Ge 23%"}, {"frequency_cm-1": 408, "symmetry": "A′", "area_percent_of_strongest": null, "kinetic_energy_and_motion": "O 83%"}, {"frequency_cm-1": 446, "symmetry": "A″", "area_percent_of_strongest": null, "kinetic_energy_and_motion": "O 86%"}, {"frequency_cm-1": 507, "symmetry": "A″", "area_percent_of_strongest": null, "kinetic_energy_and_motion": "O 78%"}, {"frequency_cm-1": 509, "symmetry": "A′", "area_percent_of_strongest": null, "kinetic_energy_and_motion": "O 75%, Cu 20%"}, {"frequency_cm-1": 529, "symmetry": "A′", "area_percent_of_strongest": null, "kinetic_energy_and_motion": "O 84%"}, {"frequency_cm-1": 551, "symmetry": "A″", "area_percent_of_strongest": null, "kinetic_energy_and_motion": "O 86%"}, {"frequency_cm-1": 697, "symmetry": "A′", "area_percent_of_strongest": null, "kinetic_energy_and_motion": "O 90%; stretches Ge–O"}, {"frequency_cm-1": 709, "symmetry": "A″", "area_percent_of_strongest": null, "kinetic_energy_and_motion": "O 87%; stretches Ge–O"}, {"frequency_cm-1": 725, "symmetry": "A′", "area_percent_of_strongest": null, "kinetic_energy_and_motion": "O 86%; stretches Ge–O"}, {"frequency_cm-1": 743, "symmetry": "A″", "area_percent_of_strongest": null, "kinetic_energy_and_motion": "O 84%, Ge 15%; stretches Ge–O"}, {"frequency_cm-1": 764, "symmetry": "A′", "area_percent_of_strongest": null, "kinetic_energy_and_motion": "O 85%; stretches Ge–O"}, {"frequency_cm-1": 785, "symmetry": "A″", "area_percent_of_strongest": null, "kinetic_energy_and_motion": "O 94%; stretches Ge–O"}], "optical_modes_by_where_symmetry_allows_them": {"Raman and infrared": "16A′ + 17A″"}, "mean_electronic_permittivity": 5.85}, "structure": {"cell": {"a": 5.486, "b": 10.647, "c": 5.364, "beta": 107.81}, "sites": [["Cu", "4a", 0, 0.1282, 0], ["Cu", "4a", 0.1721, 0.197, 0.6086], ["Ge", "4a", 0.556, 0.0827, 0.4561], ["O", "4a", 0.1832, 0.4618, 0.2957], ["O", "4a", 0.2072, 0.2769, 0.9268], ["O", "4a", 0.2228, 0.0807, 0.3657]], "relaxed_in": "r²SCAN", "starting_structure": "a calculated one from the Open Quantum Materials Database"}, "ground_state": {"method": "r²SCAN", "program": "dft", "energy_above_hull_meV_per_atom": 182, "magnetic_order": "none"}, "notes_on_the_results": {"notes": ["In r²SCAN the least direct gap is only 0.47 eV, under our limit of 0.7 eV, below which a response of third order depends strongly on the gap, and may not be converged. So the lines' areas are unsettled, and nothing that rests on them counts as a value.", "By the unsettled areas, the line of largest area, at 73 cm⁻¹ and of symmetry A′, has an efficiency of 4404 × 10⁻⁹ per cm and steradian, and 15% of the area of all the transverse lines. Together, they have 29251 × 10⁻⁹ per cm and steradian.", "The line at 725 cm⁻¹ is 93% as strong as the strongest, so a small error could make them change places.", "In the vibration at 73 cm⁻¹, with the largest move of an atom taken as 0.1 Å, the first-order changes of length include −0.02 to +0.04 Å for Cu–O (1.86 to 2.06 Å long, and changing most at 2.06).", "For the three strongest lines by the unsettled areas, the sites with at least 15% of the kinetic energy are: Cu1 (35%), Cu2 (29%) and Ge (24%) in the A′ line at 73 cm⁻¹; O3 (69%) in the A′ line at 725 cm⁻¹; O1 (65%) and O3 (17%) in the A′ line at 529 cm⁻¹. An element's sites are numbered in the structure's order.", "With a least direct gap of only 0.47 eV in r²SCAN, the Raman strengths are rough, and in our test a gap of 1.2 eV gave ZnO the wrong strongest line. They grow fast as a gap narrows, so any error in the gap shows in them, and a laser of 2.33 eV that is near the real gap, or above it, gives other strengths, by resonance.", "The remaining notes are on the crystal's structure and ground state.", "The crystal's relaxation moved far from the starting structure.", "Another structure of this formula, one built by analogy in space group P2_12_12_1, lies 12 meV per atom below the crystal."]}, "run_times": {"this_property": ["r²SCAN DFPT Γ-point phonons, permittivity and Born charges with their ground state (12 atoms, 270 k-points, further k-points of its own for the field's response): 4.3 min on 16 vCPUs (AMD EPYC).", "r²SCAN DFPT Raman tensors and χ⁽²⁾ with their ground state (12 atoms, 5×5×5 k-mesh, 10×10×10 k-mesh for the density and further k-points of its own for the field's response): 19 min on 16 vCPUs (AMD EPYC).", "Together these used 6.1 vCPU-hours."]}}